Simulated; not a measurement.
{"formula": "CoRu7", "space_group": "P-6m2", "property": "pair of antisites", "of": {"defect": "Co and Ru on each other's sites", "charge": 0}, "method": {"name": "r²SCAN supercell, relaxed in a fixed cell", "program": "dft", "known_error": "It wasn't checked against measurement; in seven tests a larger cell changed it by up to 0.34 eV, and may change it by more where the two atoms aren't neighbours or leave their sites."}, "notes": ["Two nearby atoms of unlike elements, from among Co and Ru, were exchanged in an antiferromagnetic supercell of 64 atoms that repeats every 10.0 Å, and all atoms were relaxed in the fixed cell.", "An element's sites are numbered in the order in which the structure lists them.", "The remaining notes are on the crystal's structure and ground state.", "r²SCAN puts the magnetic metals Cr, Fe and Co too low in energy beside many of their compounds, so one that has been made can seem unstable, most of all where that element is among its competing phases.", "r²SCAN can give a metal moments that are too large, or that the real one lacks, and can choose the wrong order."], "caution": "The crystal's structure or ground state is in some doubt; see the notes after the results.", "values": {"energy_to_exchange_two_nearby_atoms_eV": -0.18}, "structure": {"cell": {"a": 5.368, "c": 4.224}, "sites": [["Co", "1a", 0, 0, 0], ["Ru", "1d", "1/3", "2/3", 0.5], ["Ru", "3j", 0.5001, 0.4999, 0], ["Ru", "3k", 0.838, 0.162, 0.5]], "relaxed_in": "r²SCAN", "starting_structure": "an ordered model of a disordered alloy, made by putting other elements into a structure from the Materials Project or the Crystallography Open Database and relaxing it with the learned potential PET-OMat"}, "ground_state": {"method": "r²SCAN", "program": "dft", "energy_above_hull_meV_per_atom": 77, "magnetic_order": "antiferromagnetic"}, "notes_on_the_results": {"notes": ["The cheapest pair is Co–Ru3 (2.59 Å), whose exchange takes −0.18 eV. Since that is below zero, the crystal is lower with some atoms exchanged than in this order.", "The mean distance to the atoms that were nearest to each site goes from 2.64 to 2.65 Å with Ru on Co's site (11 Ru and 1 Co) and from 2.65 to 2.64 Å with Co on Ru3's site (11 Ru and 1 Co).", "The exchanged atoms' moments: Co +1.7 μB, against +1.4 on its own site. Each is counted in a sphere whose size follows the atom's shortest bond, so part of a change can come from that. It has a net moment of 1.21 μB.", "A learned potential (PET-OMat) gave DFT its first guesses, and found no other low minimum by pushing the atoms around this pair, leaving aside any in which it goes back. Also relaxed: Co–Ru1 (3.75 Å), 0.02 eV higher; Co–Ru2 (2.68 Å), 0.03 eV higher; another Co–Ru3 (2.59 Å), 0.03 eV higher; another Co–Ru2 (2.68 Å), 0.09 eV higher.", "The remaining notes are on the crystal's structure and ground state.", "A non-collinear magnetic order, of which none was calculated, is likely to be lower."]}, "run_times": {"this_property": ["The learned potential PET-OMat, relaxations of a supercell with an antisite pair (64 atoms, 5 defect positions): 27 s on 16 vCPUs (AMD EPYC).", "r²SCAN relaxation in a fixed cell, 7 runs (64 atoms, 3×3×3 k-mesh, spin-polarised): from 3.0 min to 4.9 min (both of those: 4 steps) on 16 vCPUs (AMD EPYC), summing to 27 min.", "r²SCAN single point, 16 runs (spin-polarised): from 58 s (16 atoms, 768 k-points) to 4.4 min (64 atoms, 3×3×3 k-mesh) on 16 vCPUs (AMD EPYC), summing to 44 min.", "r²SCAN single point (16 atoms, 108 k-points, spin-polarised): 40 s on 4 vCPUs (AMD EPYC).", "r²SCAN single point, 5 runs (64 atoms, 192 k-points, spin-polarised): 5.5 to 26 min each on 32 vCPUs, summing to 50 min.", "Together these used 46 vCPU-hours.", "Its runs, timed or not, include those on the perfect crystal."]}}